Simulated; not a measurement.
{"formula": "K2Hg3Si2S8", "space_group": "C2", "property": "electric field gradients and quadrupole couplings", "method": {"name": "r²SCAN+rVV10", "program": "dft", "known_error": "These runs use's own PAW data, which differ from the ground state's."}, "notes": ["The gradients are for atoms at rest. Vzz is the tensor's principal value of largest size. A coupling is the size of eQVzz/h, for the isotope's tabulated quadrupole moment Q (Stone, IAEA, INDC(NDS)-0833, 2021). A site's number counts its element's sites in the structure's order.", "Spin–orbit coupling is left out, which can move the gradients at and beside Hg. In our tests it moved some heavy elements' by next to nothing, and Bi's in Bi₂Se₃ by over half.", "The remaining notes are on the crystal's structure and ground state.", "The gap in r²SCAN+rVV10 is typically 20 to 30% too narrow, by our tests."], "caution": "Some of these results are doubtful; see the notes after them.", "structure": {"cell": {"a": 9.61, "b": 8.132, "c": 9.58, "beta": 93.98}, "sites": [["K", "4c", 0.2235, 0, 0.7355], ["Hg", "2a", 0, 0.321, 0], ["Hg", "2a", 0, 0.8077, 0], ["Hg", "2b", 0, 0.6363, 0.5], ["Si", "4c", 0.2345, 0.4961, 0.7674], ["S", "4c", 0.0457, 0.3551, 0.7538], ["S", "4c", 0.0817, 0.8475, 0.2431], ["S", "4c", 0.2391, 0.6363, 0.5765], ["S", "4c", 0.2507, 0.1384, 0.0506]], "relaxed_in": "r²SCAN+rVV10", "starting_structure": "a calculated one from the Open Quantum Materials Database"}, "values": {"sites": {"K": {"Vzz_1e21_V_per_m2": -0.47, "asymmetry": 0.74, "isotope": "39K", "quadrupole_coupling_size_MHz": 0.692, "highest_NQR_line_MHz": 0.376}, "Hg1": {"Vzz_1e21_V_per_m2": -45.4, "asymmetry": 0.33, "Vzz_axis": "towards a neighbouring S", "isotope": "201Hg", "quadrupole_coupling_size_MHz": 425, "highest_NQR_line_MHz": 216}, "Hg2": {"Vzz_1e21_V_per_m2": -46.7, "asymmetry": 0.42, "Vzz_axis": "towards a neighbouring S", "isotope": "201Hg", "quadrupole_coupling_size_MHz": 437, "highest_NQR_line_MHz": 225}, "Hg3": {"Vzz_1e21_V_per_m2": -66.4, "asymmetry": 0.05, "Vzz_axis": "towards a neighbouring S", "isotope": "201Hg", "quadrupole_coupling_size_MHz": 621, "highest_NQR_line_MHz": 311}, "Si": {"Vzz_1e21_V_per_m2": 1.48, "asymmetry": 0.97}, "S1": {"Vzz_1e21_V_per_m2": -13.3, "asymmetry": 0.72, "isotope": "33S", "quadrupole_coupling_size_MHz": 22.3, "highest_NQR_line_MHz": 12.1}, "S2": {"Vzz_1e21_V_per_m2": -13.5, "asymmetry": 0.65, "isotope": "33S", "quadrupole_coupling_size_MHz": 22.6, "highest_NQR_line_MHz": 12.1}, "S3": {"Vzz_1e21_V_per_m2": -14.3, "asymmetry": 0.72, "isotope": "33S", "quadrupole_coupling_size_MHz": 24.0, "highest_NQR_line_MHz": 13.0}, "S4": {"Vzz_1e21_V_per_m2": 9.45, "asymmetry": 0.64, "isotope": "33S", "quadrupole_coupling_size_MHz": 15.9, "highest_NQR_line_MHz": 8.46}}}, "ground_state": {"method": "r²SCAN+rVV10", "program": "dft", "energy_above_hull_meV_per_atom": 0, "magnetic_order": "none"}, "notes_on_the_results": {"notes": ["We haven't compared a gradient at Hg1, Hg2 and Hg3 with measurement, so the known error doesn't cover it.", "Where the asymmetry is near 1, Vzz's sign and axis say little."]}, "run_times": {"this_property": ["r²SCAN+rVV10 single point with electric field gradients (15 atoms, 108 k-points): 53 s on 4 vCPUs (Intel Xeon)."]}}